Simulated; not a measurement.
{"formula": "Sr2IrSn2", "space_group": "C2/m", "property": "plasma frequency and Fermi velocity", "method": {"name": "r²SCAN", "program": "The DFT code and BoltzTraP2 26.3.1", "known_error": "In our tests on 28 metals, its plasma frequencies missed the measured ones by 13% in the median and were mostly too high, most of all in the magnets Fe and FeSn, at 1.7 and 2.6 times the measured."}, "notes": ["BoltzTraP2 interpolated the bands from 1667 irreducible k-points. The sums over the Fermi surface are at 300 K, without spin–orbit coupling. The plasma frequency is Drude's, unscreened. All electrons are taken to have one mean free path λ, which isn't calculated. Correlations that make electrons heavier are left out."], "structure": {"cell": {"a": 11.796, "b": 4.713, "c": 11.554, "beta": 116.97}, "sites": [["Sr", "4i", 0.0075, 0, 0.1657], ["Sr", "4i", 0.1882, 0, 0.6134], ["Ir", "4i", 0.2844, 0, 0.1611], ["Sn", "4i", 0.3172, 0, 0.94], ["Sn", "4i", 0.49, 0, 0.6252]], "relaxed_in": "r²SCAN", "starting_structure": "a calculated one from the Alexandria database"}, "values": {"plasma_frequency_eV": 2.75, "rms_fermi_velocity_1e5_m_per_s": 3.62, "resistivity_times_mean_free_path_1e-16_ohm_m2": 26.8, "lowest_plasma_frequency_eV": 1.68, "highest_plasma_frequency_eV": 3.82, "resistivity_times_mean_free_path_along_best_axis_1e-16_ohm_m2": 15.0, "resistivity_times_mean_free_path_along_worst_axis_1e-16_ohm_m2": 56.5}, "ground_state": {"method": "r²SCAN", "program": "dft", "energy_above_hull_meV_per_atom": 29, "magnetic_order": "none"}, "notes_on_the_results": {"notes": ["The plasma frequency is 3.82 eV along b, 2.29 at 7° from the normal to the ab plane and 1.68 at 7° from a, with a root mean square of 2.75. On their own k-mesh, these sums have 0.63 states per eV and atom at the Fermi level.", "The resistivity times λ is 15.0 × 10⁻¹⁶ Ω m² along b, 36.3 at 6° from the normal to the ab plane and 56.5 at 6° from a, with a harmonic mean of 26.8."]}, "run_times": {"this_property": ["r²SCAN single point with band energies, 7 runs (10 atoms, 196 k-points): from 15 s (bands at 82 k-points) to 51 s (bands at 1,667 k-points) on 16 vCPUs (AMD EPYC), summing to 3.7 min.", "BoltzTraP2, band interpolation and Boltzmann transport, 4 runs (10 atoms, 7 bands): from 3 s (242 irreducible k-points) to 18 s (1,667 irreducible k-points) on 4 vCPUs (AMD EPYC), summing to 30 s.", "Together these used 61 vCPU-minutes."]}}